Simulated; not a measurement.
{"formula": "LaRu2", "space_group": "Fd-3m", "property": "relaxed structure and ground state", "method": {"name": "r²SCAN", "program": "VASP 6.6.1", "in_general": "The crystal is relaxed with density functional theory in VASP, a plane-wave PAW code, using r²SCAN, a meta-GGA functional, with spin. DFT starts from a learned potential's guess (PET-MAD or PET-OMat) where that lies near the starting structure, and from the starting structure too where the guess goes far. A few collinear magnetic orders are tried wherever a moment survives, and the relaxation keeps the starting symmetry unless such an order lowers it. All this is at 0 K, for perfectly ordered crystals, without zero-point energy, spin–orbit coupling, a Hubbard U or long-range dispersion forces. VASP gives the energies, forces and stresses, and our own optimiser moves the atoms and the cell, with the stress corrected for the finite cutoff."}, "structure": {"origin_choice": 2, "cell": {"a": 7.689}, "sites": [["La", "8a", 0.125, 0.125, 0.125], ["Ru", "16d", 0.5, 0.5, 0.5]], "relaxed_in": "r²SCAN", "starting_structure": "a measured one from the Crystallography Open Database", "before_relaxation": {"space_group": "Fd-3m", "origin_choice": 2, "cell": {"a": 7.71}, "sites": [["La", "8a", 0.125, 0.125, 0.125], ["Ru", "16d", 0.5, 0.5, 0.5]]}}, "values": {"volume_Å3_per_atom": 18.94, "density_g_per_cm3": 9.97, "formation_energy_eV_per_atom": -0.102, "cohesive_energy_eV_per_atom": 5.6, "band_gap_eV": 0.0, "magnetic_order": "antiferromagnetic", "net_spin_moment_μB_per_formula_unit": 0.0, "largest_atomic_spin_moment_μB": 0.59}, "measured": ["Measured at an unlisted temperature: a = 7.710 Å (Dewees et al., Journal of the Less-Common Metals 86, L9, 1982; COD 1523459). The relaxed volume is 0.8% smaller."], "notes_on_the_results": {"notes": ["Relaxed LaRu₂: space group Fd-3m, 6 atoms in the primitive cell, 18.94 Å³ per atom, 9.97 g/cm³", "Neighbours: La has 12 Ru at 3.19 Å and 4 La at 3.33 Å. Ru has 6 Ru at 2.72 Å and 6 La at 3.19 Å [icosahedron].", "Formation energy: −0.102 eV per atom, from double hcp La (space group P6_3/mmc) and hcp Ru (space group P6_3/mmc).", "Cohesive energy: 5.60 eV per atom, from free atoms. The elements' own are La 3.93, Ru 6.29. These all leave out spin–orbit coupling, which usually lowers a free atom's energy more than a bound one's, and so would probably lower the crystal's cohesive energy by up to about 0.16 eV per atom.", "Magnetism: undecided, since the lowest states are too close to rank with confidence. One has a net moment of 1.7 μB per formula unit, and the results here are for another, which is antiferromagnetic, with no net moment. Spins are parallel out to 2.72 Å, and opposed in half of the Ru–Ru pairs at 4.71 Å and in half at 5.44 Å. The spins form alternating (111) layers, 4.4 Å apart. The moments within atomic spheres, whose radii are about 0.4 of each atom's shortest bond and so grow with it, are Ru ±0.59 and 0.00 μB. DFT often gives a metal weak moments that the real one lacks, so these may not be real.", "This is the lowest state found from ten collinear starts. On the structure relaxed from parallel spins, rougher runs with fewer k-points give the states these energies in meV per magnetic atom, by the share of Ru–Ru pairs that are opposed: parallel (0.2 μB on Ru), −2.8; this order (half at 4.70 Å), −1.9; no moments, 0; parallel (0.9 μB on Ru), +2.4. With the full k-points, and relaxed only where that promised a gain, this state lies 1.0 meV per magnetic atom below parallel spins. The atoms that count as magnetic here are 3/4 of the Ru.", "This order strains the crystal by up to 2.4%, which is averaged out in the structure above.", "Band gap (r²SCAN): none, so it is a metal. The density of states at the Fermi level, averaged over about 0.1 eV, is 1.06 per eV per atom."]}, "run_times": {"this_calculation": ["VASP, r²SCAN single point, 15 runs: from 80 s (6 atoms, 6×6×6 k-mesh, light settings) to 1.9 h (12 atoms, 108 k-points, spin-polarised, light settings) on 4 vCPUs (AMD EPYC), summing to 6.5 h.", "VASP, r²SCAN single point (12 atoms, 256 k-points, spin-polarised): 1.7 h on 16 vCPUs (AMD EPYC).", "The learned potential PET-OMat, finite-difference Hessian to precondition DFT's relaxation, 4 runs: from 6 s to 11 s (both of those: 6 atoms) on 4 vCPUs (AMD EPYC), summing to 37 s.", "VASP, r²SCAN relaxation, 3 runs (6 atoms, 6×6×6 k-mesh): from 4.4 min (2 steps) to 8.2 min (spin-polarised, 2 steps) on 4 vCPUs (AMD EPYC), summing to 17 min.", "VASP, r²SCAN relaxation (12 atoms, 256 k-points, spin-polarised, 5 steps): 2.4 h on 16 vCPUs (AMD EPYC).", "VASP, r²SCAN single point with band energies (12 atoms, 256 k-points, bands at 68 k-points, spin-polarised): 2.6 h on 16 vCPUs (AMD EPYC).", "Together these used 133 vCPU-hours."]}}